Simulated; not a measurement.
{"formula": "C5H6LiN3O3", "space_group": "P2_1/c", "property": "lattice thermal conductivity", "of": {"temperature_K": 600}, "method": {"name": "the phonons' Boltzmann equation with three-phonon, four-phonon and isotope scattering, and wave-like tunnelling between branches, on forces from r²SCAN+rVV10", "program": "The DFT code, phono3py 4.13 and FourPhonon 1.3, with our own scripts for the force constants", "known_error": "In our tests near 300 K, some in PBEsol, crystals that were too anharmonic for this method or had imaginary modes came out at 0.3 to 4 times the measured value."}, "notes": ["An element's sites are numbered in the order in which the structure lists them.", "Wavevectors q are in the reciprocal axes of the conventional cell.", "The remaining notes are on the crystal's structure and ground state.", "The gap in r²SCAN+rVV10 is typically 20 to 30% too narrow, by our tests."], "caution": "Some of these results are doubtful; see the notes after them.", "structure": {"cell": {"a": 14.225, "b": 3.459, "c": 13.005, "beta": 106.45}, "sites": [["Li", "4e", 0.0669, 0.105, 0.4407], ["C", "4e", 0.1624, 0.6446, 0.1479], ["C", "4e", 0.2465, 0.5359, 0.1052], ["C", "4e", 0.2907, 0.2113, 0.4618], ["C", "4e", 0.3475, 0.5777, 0.1635], ["C", "4e", 0.3886, 0.1737, 0.5189], ["O", "4e", 0.0604, 0.5936, 0.3522], ["O", "4e", 0.078, 0.5733, 0.088], ["O", "4e", 0.1805, 0.7022, 0.7397], ["N", "4e", 0.2211, 0.1068, 0.5065], ["N", "4e", 0.376, 0.7194, 0.2635], ["N", "4e", 0.4176, 0.033, 0.618], ["H", "4e", -0.0077, 0.6268, 0.3123], ["H", "4e", 0.1014, 0.6681, 0.3046], ["H", "4e", 0.2676, 0.1725, 0.8812], ["H", "4e", 0.3218, 0.6691, 0.791], ["H", "4e", 0.4455, 0.2605, 0.4827], ["H", "4e", 0.4472, 0.8021, 0.2964]], "relaxed_in": "r²SCAN+rVV10", "starting_structure": "a measured one from the Crystallography Open Database"}, "values": {"conductivity_W_per_m_K": null}, "ground_state": {"method": "r²SCAN+rVV10", "program": "dft", "energy_above_hull_meV_per_atom": 141, "magnetic_order": "none"}, "notes_on_the_results": {"notes": ["The conductivity isn't settled, since the calculation gives its phonons a mean width of 39.6% of their frequencies, counting none as over 100%, which is too wide for the method, whose limit is 8%. That width may be the method's error, since the crystal has stiff bonds, with phonons up to 3758 cm⁻¹, and where such bonds swing, as in a molecular ion, this method can overstate four-phonon scattering. Without four-phonon scattering, whose calculated rates are unsure once they are so high, the mean width would be 5.4%. The fitted force constants give no imaginary phonon.", "Much of the heat would pass by tunnelling between modes, which this method overestimates in a crystal of weakly bound layers, chains or molecules. The solution itself came to 1.89 W/(m K), as a mean over directions. That and the figures below may be far off, and count as no values. In our tests, crystals that were too anharmonic mostly came out at 0.4 to 0.9 times their measured conductivities, but CuI at 4 times. The force constants were fitted to the forces in 70 randomly displaced supercells, with Born charges found by perturbation theory with r²SCAN.", "By direction, the solution came to 2.66 W/(m K) along a, 0.71 along b and 2.37 along c, and its principal values are 0.71, 2.26 and 2.69. The lowest lies along b. The lowest isn't settled, since much of it is tunnelling between modes, which this method overestimates across weakly bound layers or chains. The middle principal value, 2.26, may be too high, since 96% of it is tunnelling between modes, which this method overestimates across weakly bound chains or molecules.", "The heat capacity is 3.23 MJ/(m³ K). In displacements as large as classical thermal motion's, the cubic forces are 18% of the harmonic ones. The strongest bonds set that figure, which says little of a loosely held atom. Over all the modes, most of which carry little heat, the phonons' widths are on average 39.6% of their frequencies, and would be 5.4% without four-phonon scattering. Four-phonon collisions make 67% of the scattering of those that carry the heat.", "Half of the heat is carried by phonons below 48 cm⁻¹, and nine tenths below 159, in a spectrum that reaches 3758 and whose widest gap runs from 1688 to 3083. Half is carried by free paths of over 0.95 nm, in modes that hold 0.59% of the heat capacity. Half is carried by phonons that are faster than 1.9 km/s, and half by those that live longer than 0.44 ps. These medians follow whichever modes still carry the heat, so more scattering can raise them.", "By frequency, in steps of 25 cm⁻¹ from zero, the shares of the heat are 12, 39, 14, 12, 6, 4, 4, 1, 2 and 1%, with 5% above 250. By branch, counted from the lowest at each wavevector, the first 6 carry 26, 25, 4, 3, 2 and 2%, and the other 210 together 39%.", "These are the 8 modes with the largest shares of the heat on this mesh of 45 wavevectors, each with its number of equivalent wavevectors, its frequency, speed and lifetime, and their joint share: branch 2 at q = (0, 0, 1/3), ×2, 30 cm⁻¹, 3.1 km/s, 2.7 ps, 8.9%; branch 2 at q = (0, 1/5, 0), ×2, 42 cm⁻¹, 1.9 km/s, 2.0 ps, 6.8%; branch 1 at q = (0, 1/5, 1/3), ×4, 45 cm⁻¹, 2.1 km/s, 0.87 ps, 5.5%; branch 1 at q = (1/3, 0, 0), ×2, 14 cm⁻¹, 1.6 km/s, 6.0 ps, 5.1%; branch 1 at q = (0, 1/5, 0), ×2, 36 cm⁻¹, 1.9 km/s, 1.0 ps, 3.5%; branch 2 at q = (1/3, 0, 0), ×2, 21 cm⁻¹, 1.8 km/s, 2.8 ps, 3.0%; branch 1 at q = (1/3, 1/5, 0), ×4, 46 cm⁻¹, 1.9 km/s, 0.58 ps, 2.9%; branch 7 at q = (1/3, 0, 0), ×2, 61 cm⁻¹, 5.0 km/s, 0.36 ps, 2.8%. The modes nearest Γ also stand for the longer waves that the mesh misses, so their shares, and those of the lowest frequencies, depend on the mesh. The four-phonon rates are sampled at random, so the lifetime and share of a mode that is scattered mostly that way can be far off.", "It would be 22% higher without four-phonon scattering, the same with one isotope of each element, and the same by relaxation times, which treat every collision as resisting the flow. Tunnelling between modes gives 94% of it, or 1.8 W/(m K), which is left out of the shares of the heat above. In grains of 100 nm, whose walls scatter every phonon, it is 1.89 W/(m K), or 100% as much. That includes 1.8 W/(m K) of tunnelling, which was calculated again with the walls' scattering added to the modes' widths. Of the heat in those grains, tunnelling aside, half is carried below 50 cm⁻¹ and nine tenths below 160, and the lowest three branches carry 54%. Tunnelling isn't calculated again for the mean values without four-phonon scattering and with one isotope of each element, but is held at 1.8 W/(m K).", "By the fitted force constants, the lowest optical mode at Γ is 41 cm⁻¹, moving the atoms mostly along b, with 34% of its kinetic energy on O (15% on O2 and 15% on O1), 31% on N (17% on N3 and 12% on N2) and 23% on C (11% on C5); and the lowest mode of the waves that double the cell, at q = (1/2, 0, 0), is 19 cm⁻¹, moving the atoms mostly along b, with 49% of its kinetic energy on O (18% on O2 and 18% on O1), 26% on C (10% on C1) and 14% on N. Under 40 cm⁻¹ the fit can be off by tens of cm⁻¹, and can hide a weak instability. A mode can be low because its atoms are heavy, so these shares needn't show which atom is held most loosely.", "At 600 K its phonons are strongly damped. Heat then also shifts their frequencies, which is left out, and can change the value by a third or more. The widths and the four-phonon share may be too high, and the conductivity too low, since the crystal has stiff bonds, with phonons up to 3758 cm⁻¹, and where such bonds swing, as in a molecular ion, this method can overstate four-phonon scattering. Hydrogen's zero-point motion is large, and its effect on the force constants is left out. In our test, r²SCAN gave LiH 1.5 times its measured conductivity, and NaH 3 times a pressed pellet's.", "In its harmonic spectrum, by frozen waves, a mode at Γ or on the zone's boundary is too soft, beside the calculation's noise, to be sure of its frequency or that it's real.", "The remaining notes are on the crystal's structure and ground state.", "Its volume ends 6% smaller than in the measured structure from which it began. The calculation leaves out thermal and zero-point expansion."]}, "run_times": {"this_property": ["Drawing of randomly displaced supercells: 23 s on 4 vCPUs (AMD EPYC).", "r²SCAN+rVV10 single point, 74 runs: from 11 s (288 atoms, 1 k-point) to 1.7 min (360 atoms, 4 k-points) on 16 vCPUs (Intel Xeon), summing to 31 min.", "r²SCAN DFPT permittivity and Born charges with their ground state (72 atoms, 28 k-points, further k-points of its own for the field's response): 57 s on 16 vCPUs (Intel Xeon).", "phono3py and FourPhonon, phonon Boltzmann transport with three-phonon scattering and randomly sampled four-phonon processes, after a fit of force constants to given forces (72 atoms, 45 three-phonon q-points): 38 min on 32 vCPUs (Intel Xeon).", "Together these used 29 vCPU-hours."]}}